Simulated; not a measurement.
{"formula": "Ca3PtP2", "space_group": "Pnma", "property": "relaxed structure and formation energy", "method": {"name": "r²SCAN", "program": "our DFT code", "known_error": "On compounds other than oxides and halides in our tests, it missed measured formation enthalpies by 0.06 eV per atom and volumes by 1.6% on average. Its competing phases and elements may have used any of our builds. Put on one zero, their energies agreed within 0.13 meV per atom in nine of ten, but about one magnetic run in fifty ended in another state."}, "notes": ["A learned potential took the relaxation's first steps, and DFT finished it. No distortion of lower symmetry was looked for, except any that an order of spins or orbitals brings, so the crystal may be unstable against one.", "The values with spin–orbit coupling rest on a further run, with no atom moved. All the others leave it out. In our tests on six compounds, our DFT code and VASP differed by 0.01 eV per atom on average in the coupling's effect on the formation energy.", "The hull is built from a list of measured and predicted phases of these elements, in the same method. Most of those were relaxed by a learned potential and then loosely by DFT, which in a few left the potential's cell as it was.", "In our tests the cohesive energies of 22 transition metals missed by 0.4 eV per atom on average, and a compound carries its elements' errors in proportion.", "A label such as Ca1 counts that element's sites, in the structure's order.", "The formation energy is relative to fcc Ca, fcc Pt and black P (measured enthalpies usually start from red P or else from white P, which lies higher).", "Our list of phases has no other structure of this formula, so none was compared."], "caution": "Some of these results are doubtful; see the notes after them.", "values": {"formation_energy_eV_per_atom": -1.228, "energy_above_hull_meV_per_atom": 56, "cohesive_energy_eV_per_atom": 4.35, "band_gap_eV": 0.12, "gap_is_direct": false, "least_direct_gap_eV": 0.16, "density_g_per_cm3": 4.6, "volume_Å3_per_atom": 22.72, "magnetic_order": "none", "formation_energy_with_spin_orbit_eV_per_atom": -1.217, "band_gap_with_spin_orbit_eV": 0.16, "least_direct_gap_with_spin_orbit_eV": 0.2, "dimensions_of_bonding": 3, "is_polar": false, "nearest_neighbours_Å": {"Pt–P": 2.5, "Ca–Pt": 2.88}, "neighbours": {"Ca1": "1 Pt at 2.88 Å, 5 P (2 at 3.00, 2 at 3.06 and 1 at 3.07 Å) and 5 Ca (3 at 3.71 and 2 at 3.75 Å)", "Ca2": "2 Pt at 2.89 Å, 4 P (1 at 2.93, 2 at 2.96 and 1 at 3.06 Å) and 5 Ca (1 at 3.37 and 4 at 3.75 Å)", "Ca3": "3 Pt (1 at 2.96 and 2 at 3.02 Å), 5 P (1 at 2.98, 2 at 3.07 and 2 at 3.08 Å) and 6 Ca at 3.37 to 3.75 Å", "Pt": "3 P (2 at 2.50 and 1 at 2.51 Å) and 6 Ca at 2.88 to 3.02 Å", "P1": "1 Pt at 2.51 Å and 7 Ca (2 at 2.96, 2 at 3.00 and 3 at 3.07 Å)", "P2": "2 Pt at 2.50 Å (116° apart) and 7 Ca at 2.93 to 3.08 Å"}, "lowest_mixture_of_other_formulas": [{"formula": "Ca3P2", "space_group": "C2/m", "share_of_atoms": 0.625, "formation_energy_eV_per_atom": -1.334, "structure_is_from": "OQMD"}, {"formula": "CaPtP", "space_group": "Pmc2_1", "share_of_atoms": 0.25, "formation_energy_eV_per_atom": -1.29, "structure_is_from": "the Materials Project"}, {"formula": "CaPt2", "space_group": "Fd-3m", "share_of_atoms": 0.125, "formation_energy_eV_per_atom": -1.024, "structure_is_from": "the Materials Project"}], "energy_above_that_mixture_meV_per_atom": 56}, "structure": {"cell": {"a": 11.281, "b": 4.229, "c": 11.428}, "sites": [["Ca", "4c", 0.0573, 0.25, 0.1206], ["Ca", "4c", 0.2082, 0.25, 0.8095], ["Ca", "4c", 0.3783, 0.25, 0.0519], ["Pt", "4c", 0.1265, 0.25, 0.3634], ["P", "4c", 0.3087, 0.25, 0.4894], ["P", "4c", 0.4792, 0.25, 0.811]], "relaxed_in": "r²SCAN", "before_relaxation": {"source": "a calculated one from the Alexandria database", "space_group": "Pnma", "cell": {"a": 11.321, "b": 4.236, "c": 11.501}, "sites": [["Ca", "4c", 0.0582, 0.25, 0.1199], ["Ca", "4c", 0.2057, 0.25, 0.81], ["Ca", "4c", 0.3785, 0.25, 0.0525], ["Pt", "4c", 0.1276, 0.25, 0.3633], ["P", "4c", 0.3092, 0.25, 0.4895], ["P", "4c", 0.4782, 0.25, 0.8109]]}}, "notes_on_the_results": {"notes": ["With a gap as narrow as this crystal's, r²SCAN can put the wrong valley lowest, as it does in Ge.", "Through its 5 P, Ca1 shares edges with 9 Ca and 1 Pt, and corners with 12 Ca (Ca–P–Ca 82 to 155°) and 5 Pt. Through its 4 P, Ca2 shares a face with 1 Ca, edges with 3 Ca and 2 Pt, and corners with 15 Ca (Ca–P–Ca 77 to 152°) and 2 Pt. Through its 5 P, Ca3 shares a face with 1 Ca, edges with 6 Ca and 3 Pt, and corners with 15 Ca (Ca–P–Ca 77 to 155°) and 2 Pt. Through its 3 P, Pt shares edges with 6 Ca, and corners with 9 Ca and 2 Pt (Pt–P–Pt 116°).", "The relaxed crystal is itself among the listed phases, one from Alexandria.", "No moments survive from a start with parallel spins.", "The band gap is indirect, from a point near k = (0, 0, 0.38) to a point near k = (0.33, 0, 0). At their nearest, the two edges' k-points lie 0.28 Å⁻¹ apart. The least direct gap lies at a point near k = (0.25, 0, 0). Here k is in the reciprocal axes of the conventional cell.", "Spin–orbit coupling changes the gap by at most a third, and on average narrows the direct gaps by under a third of the least one, so the bands are taken not to be inverted by it.", "In r²SCAN, a gap as narrow as this crystal's is often half the real one, or less."]}, "run_times": {"relaxation_and_ground_state": ["The learned potential PET-MAD, first guess at the structure, which DFT may not use (24 atoms): 18 s on 4 vCPUs (AMD EPYC).", "Our DFT code, r²SCAN single point, 4 runs (24 atoms): from 19 s (24 k-points, light settings) to 67 s (20 k-points, spin-polarised) on 4 vCPUs (Intel Xeon), summing to 2.3 min.", "Our DFT code, r²SCAN single point, 2 runs (24 atoms): 11 s (84 k-points) and 16 s (96 k-points) on 16 vCPUs.", "Our DFT code, r²SCAN relaxation (24 atoms, 84 k-points, 5 steps): 15 s on 16 vCPUs (AMD EPYC).", "Our DFT code, r²SCAN single point with band energies, 3 runs (24 atoms, 40 k-points): from 7 s (bands at 14 k-points) to 20 s (bands at 66 k-points) on 16 vCPUs (AMD EPYC), summing to 35 s.", "Our DFT code, r²SCAN+SOC single point with band energies, 2 runs (24 atoms, 24 k-points): 22 s (bands at 16 k-points) and 39 s (with a search for the band edges over many further k-points) on 16 vCPUs.", "Together these used 47 vCPU-minutes."]}}